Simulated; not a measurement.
{"formula": "TaCo4B2", "space_group": "Cmmm", "property": "electric field gradients and quadrupole couplings", "method": {"name": "r²SCAN", "program": "dft", "known_error": "In our tests on 74 crystals, none a known magnet or with a U, 83 quadrupole couplings lay typically 10% from the measured ones, but small ones can be far off, and in four salts with nearly degenerate d orbitals Fe's Mössbauer splittings were mostly 1.6 to 3 times too large."}, "notes": ["The gradients are for atoms at rest. Vzz is the tensor's principal value of largest size. A coupling is the size of eQVzz/h, for the isotope's tabulated quadrupole moment Q (Stone, IAEA, INDC(NDS)-0833, 2021). A site's number counts its element's sites in the structure's order.", "Spin–orbit coupling is left out, which can move the gradients at and beside Ta. In our tests it moved some heavy elements' by next to nothing, and Bi's in Bi₂Se₃ by over half.", "The gradients are those of the magnetic state, whose order, uneven filling of the orbitals or slight distortion can give a site a gradient or an asymmetry that the structure's symmetry forbids. Where it makes a site's atoms differ, the largest is given. An NQR line leaves out the hyperfine field of that order, which would split it.", "The remaining notes are on the crystal's structure and ground state.", "r²SCAN puts the magnetic metals Cr, Fe and Co too low in energy beside many of their compounds, so one that has been made can seem unstable, most of all where that element is among its competing phases.", "r²SCAN can give a metal moments that are too large, or that the real one lacks, and can choose the wrong order."], "caution": "Some of these results are doubtful; see the notes after them.", "structure": {"cell": {"a": 3.363, "b": 12.197, "c": 3.367}, "sites": [["Ta", "2a", 0, 0, 0], ["Co", "4i", 0, 0.3201, 0], ["Co", "4j", 0, 0.1766, 0.5], ["B", "4j", 0, 0.4285, 0.5]], "relaxed_in": "r²SCAN", "starting_structure": "a calculated one from the Alexandria database"}, "values": {"sites": {"Ta": {"Vzz_1e21_V_per_m2": -14.7, "asymmetry": 0.04, "isotope": "181Ta", "quadrupole_coupling_size_MHz": 1127, "highest_NQR_line_MHz": 241}, "Co1": {"Vzz_1e21_V_per_m2": 1.44, "asymmetry": 0.39, "isotope": "59Co", "quadrupole_coupling_size_MHz": 14.7, "highest_NQR_line_MHz": 3.09}, "Co2": {"Vzz_1e21_V_per_m2": 1.51, "asymmetry": 0.92, "isotope": "59Co", "quadrupole_coupling_size_MHz": 15.4, "highest_NQR_line_MHz": 2.99}, "B": {"Vzz_1e21_V_per_m2": -0.33, "asymmetry": 0.26, "Vzz_axis": "along b (towards a neighbouring B)", "isotope": "11B", "quadrupole_coupling_size_MHz": 0.327, "highest_NQR_line_MHz": 0.165}}}, "ground_state": {"method": "r²SCAN", "program": "dft", "energy_above_hull_meV_per_atom": 91, "magnetic_order": "ferromagnetic"}, "notes_on_the_results": {"notes": ["By Löwdin's projections, B's p orbital along the axis of Vzz holds 0.96 electrons, and the two across it 0.96 each on average. These counts move charge from anions to cations, so they compare only between sites with like neighbours, and to about 0.03 electron. In our tests an imbalance of under 0.2 electron followed the gradient poorly.", "At Ta, Co1 and Co2, a coarser mesh of k-points may change the gradient by up to a quarter, or by 0.04 × 10²¹ V/m² where it is small.", "Where the asymmetry is near 1, Vzz's sign and axis say little."]}, "run_times": {"this_property": ["r²SCAN single point with electric field gradients, 2 runs (7 atoms, spin-polarised): 34 s (2,688 k-points) and 2.0 min (5,760 k-points) on 16 vCPUs.", "r²SCAN single point (7 atoms, 1,280 k-points, spin-polarised): 26 s on 16 vCPUs (AMD EPYC).", "Together these used 48 vCPU-minutes."]}}